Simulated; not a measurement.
{"formula": "BaZr(AsO4)2", "space_group": "C2/m", "property": "refractive index and optical absorption", "method": {"name": "r²SCAN by independent particles, moved to HSE06's gap, without excitons, local fields, phonons or spin–orbit coupling", "program": "dft", "known_error": "In our tests on 54 crystals with direct gaps over 1.2 eV, it missed the refractive index measured below the gap by 3% on average, while Abbe numbers were about a quarter too high, and absorption near the edge was often only half the measured."}, "notes": ["Coordinates of k are in the reciprocal axes of the conventional cell.", "The remaining notes are on the crystal's structure and ground state.", "The gap in r²SCAN is typically 20 to 30% too narrow, by our tests."], "structure": {"cell": {"a": 8.633, "b": 5.59, "c": 7.992, "beta": 93.53}, "sites": [["Ba", "2a", 0, 0, 0], ["Zr", "2c", 0, 0, 0.5], ["As", "4i", 0.3689, 0, 0.7183], ["O", "4i", 0.233, 0, 0.5587], ["O", "4i", 0.3069, 0, 0.9104], ["O", "8j", 0.0199, 0.2527, 0.3067]], "relaxed_in": "r²SCAN", "starting_structure": "a calculated one from the Materials Project"}, "values": {"refractive_index_at_long_wavelengths": 1.73, "electronic_permittivity": 3.0, "refractive_index_at_589_nm": 1.75, "refractive_index_at_589_nm_by_polarisation": {"along b": 1.73, "at 14° from a": 1.75, "at 18° from c": 1.78}, "birefringence_at_long_wavelengths": 0.045, "birefringence_at_589_nm": 0.047, "abbe_number": 48, "onset_of_direct_absorption_at_1_per_μm_eV": 6.31, "onset_above_band_gap_eV": 0.58, "onset_of_direct_absorption_at_10_per_μm_eV": 6.79, "direct_absorption_at_589_nm_per_μm": 0, "efficiency_of_an_ideal_solar_cell_0.5_μm_thick_by_direct_absorption_percent": 0.0}, "ground_state": {"method": "r²SCAN", "program": "dft", "energy_above_hull_meV_per_atom": 0, "magnetic_order": "none"}, "notes_on_the_results": {"notes": ["Every transition is moved up by 1.23 eV, which makes the least direct gap 5.73 eV, as in HSE06. That is also its band gap.", "The transition across r²SCAN's least direct gap, at the zone-boundary point k = (1, 0, 0), is forbidden or nearly so: its Kane energy 2|p|²/m is under 0.01 eV. The first transition at that point whose mean Kane energy is 1 eV or more lies 1.29 eV higher.", "Direct absorption that is under 1 per μm, but can still matter in a thick piece, begins at the least direct gap of 5.73 eV.", "Some polarisation reaches 1 per μm at 6.19 eV, and at 6.61 eV all of them do, a spread of 0.42 eV. The first polarisation lies at 34° from a and the last at 30° from c, 89° apart.", "Up to 13 eV, the mean ε₂, smoothed, has peaks of 3.2 at 7.4 eV, 3.2 at 8.4 eV, 3.6 at 9.0 eV and 3.3 at 10.4 eV.", "The onsets share the error of HSE06's gap. In our tests on crystals other than halides to which it gave 4 to 6 eV, HSE06 missed 14 measured band gaps by 0.4 eV on average, nearly always too narrow, and 28 edges of absorption by as much, either way."]}, "run_times": {"this_property": ["HSE06 single point with band energies (12 atoms, 30 k-points, bands at 7 k-points): 17 s on 16 vCPUs (AMD EPYC).", "r²SCAN single point with independent-particle optics, 2 runs (12 atoms, 96 k-points): 14 s (1 k-point for the optics, 35 empty bands) and 3.0 min (50 empty bands) on 4 vCPUs (AMD EPYC).", "Together these used 18 vCPU-minutes."]}}